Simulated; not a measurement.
{"formula": "Nb2Sb2S7", "space_group": "Imm2", "property": "effective masses", "method": {"name": "r²SCAN+rVV10 without spin–orbit coupling or phonons, as the bare bands' conductivity masses, averaged over each edge's carriers at 300 K", "program": "The DFT code and BoltzTraP2 26.3.1", "known_error": "We have no test on bands as narrow as its holes', whose masses depend strongly on the functional, and whose real carriers often hop as small polarons, while in our tests the electrons' masses of 12 semiconductors were 8% off HSE06's."}, "notes": ["A carrier's mass is the harmonic mean over directions.", "The distance to the next band is the least at one k-point, among the states within 0.1 eV of the edge.", "Spin–orbit coupling on its heavy atoms can change the masses markedly.", "Coordinates of k are in the reciprocal axes of the conventional cell."], "caution": "Some of these results are doubtful; see the notes after them.", "values": {"electron_mass_mₑ": 0.77, "electron_masses_by_direction_mₑ": {"along b": 0.46, "along c": 0.76, "along a": 2.5}, "electron_density_of_states_mass_mₑ": 0.97, "effective_density_of_conduction_states_at_300_K_per_cm3": 2.4e+19, "conduction_bottom_at": "zone-boundary point k = (0, 1, 0)", "distance_to_the_next_conduction_band_eV": 0.83, "hole_mass_mₑ": 3.3, "hole_masses_by_direction_mₑ": {"along a": 1.6, "along b": 5.8, "along c": 9.2}, "hole_density_of_states_mass_mₑ": 6.1, "effective_density_of_valence_states_at_300_K_per_cm3": 3.8e+20, "valence_top_at": "near k = (0.28, 0, 0)", "distance_to_the_next_valence_band_eV": 0.84}, "structure": {"cell": {"a": 3.491, "b": 13.279, "c": 12.044}, "sites": [["Nb", "2a", 0, 0, 0], ["Nb", "2b", 0, 0.5, 0.2544], ["Sb", "4d", 0, 0.201, 0.5267], ["S", "2a", 0, 0, 0.5938], ["S", "4d", 0, 0.1147, 0.8455], ["S", "4d", 0, 0.3078, 0.1728], ["S", "4d", 0, 0.39, 0.5839]], "relaxed_in": "r²SCAN+rVV10", "starting_structure": "a calculated one from the Alexandria database"}, "ground_state": {"method": "r²SCAN+rVV10", "program": "dft", "energy_above_hull_meV_per_atom": 98, "magnetic_order": "none"}, "notes_on_the_results": {"notes": ["HSE06 puts the valence top at zone-boundary point k = (0.5, 0.5, 0.5), so the holes' masses may differ from these.", "The remaining notes are on the crystal's structure and ground state.", "In r²SCAN+rVV10, a gap as narrow as this crystal's is often half the real one, or less."]}, "run_times": {"this_property": ["r²SCAN+rVV10 single point with band energies, 5 runs (11 atoms, 81 k-points): from 9 s (bands at 44 k-points) to 22 s (bands at 320 k-points) on 16 vCPUs (AMD EPYC), summing to 84 s.", "r²SCAN+rVV10 single point with band energies, 2 runs (11 atoms, 81 k-points): 14 s (bands at 1 k-point) and 18 s (bands at 12 k-points) on 4 vCPUs (AMD EPYC).", "BoltzTraP2, band interpolation and Boltzmann transport (11 atoms, 3 bands, 526 irreducible k-points): 17 s on 4 vCPUs (AMD EPYC).", "Together these used 26 vCPU-minutes."]}}